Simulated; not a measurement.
{"formula": "Mg2Ag5Ga", "space_group": "Pbam", "property": "relaxed structure and formation energy", "method": {"name": "r²SCAN", "program": "dft", "known_error": "On alloys and other crystals with few anions or none in our tests, it missed measured formation enthalpies by 0.05 eV per atom and volumes by 1.5% on average. Its competing phases and elements may have used any of our builds. Put on one zero, their energies agreed within 0.13 meV per atom in nine of ten, but about one magnetic run in fifty ended in another state."}, "notes": ["The hull is built from a list of measured and predicted phases of these elements, in the same method. Most of those were relaxed by a learned potential and then loosely by DFT, which in a few left the potential's cell as it was.", "In our tests the cohesive energies of 22 transition metals missed by 0.4 eV per atom on average, and a compound carries its elements' errors in proportion.", "The states at the Fermi level are averaged over about 0.1 eV.", "A label such as Ag1 counts that element's sites, in the structure's order.", "The formation energy is relative to hcp Mg, fcc Ag and α-Ga.", "Our list of phases has no other structure of this formula, so none was compared."], "structure": {"cell": {"a": 5.705, "b": 11.38, "c": 4.26}, "sites": [["Mg", "4g", 0.2157, 0.1306, 0], ["Ag", "2b", 0, 0, 0.5], ["Ag", "4g", 0.2193, 0.3822, 0], ["Ag", "4h", 0.0373, 0.7444, 0.5], ["Ga", "2d", 0, 0.5, 0.5]], "relaxed_in": "r²SCAN", "before_relaxation": {"source": "a calculated one from the Alexandria database", "space_group": "Pbam", "cell": {"a": 5.711, "b": 11.375, "c": 4.393}, "sites": [["Mg", "4g", 0.1938, 0.135, 0], ["Ag", "2b", 0, 0, 0.5], ["Ag", "4g", 0.1953, 0.3873, 0], ["Ag", "4h", 0.063, 0.7456, 0.5], ["Ga", "2d", 0, 0.5, 0.5]]}}, "values": {"formation_energy_eV_per_atom": -0.118, "energy_above_hull_meV_per_atom": 10, "cohesive_energy_eV_per_atom": 2.69, "band_gap_eV": 0.0, "states_at_fermi_level_per_eV_per_atom": 0.27, "unenhanced_sommerfeld_coefficient_mJ_per_K2_per_mol_of_atoms": 0.64, "density_g_per_cm3": 7.9, "volume_Å3_per_atom": 17.29, "magnetic_order": "none", "dimensions_of_bonding": 3, "is_polar": false, "nearest_neighbours_Å": {"Ag–Ga": 2.79, "Mg–Ag": 2.84}, "neighbours": {"Mg": "10 Ag at 2.84 to 2.94 Å and 2 Ga at 3.06 Å [cuboctahedron]", "Ag1": "2 Ga at 2.85 Å, 4 Mg at 2.87 Å and 6 Ag (2 at 2.92 and 4 at 2.98 Å) [cuboctahedron]", "Ag2": "2 Ga at 2.81 Å, 4 Mg at 2.84 to 2.88 Å and 6 Ag (2 at 2.96, 2 at 2.98 and 2 at 2.99 Å) [cuboctahedron]", "Ag3": "1 Ga at 2.79 Å, 7 Ag at 2.86 to 2.99 Å and 4 Mg (2 at 2.86 and 2 at 2.94 Å) [cuboctahedron]", "Ga": "8 Ag (2 at 2.79, 4 at 2.81 and 2 at 2.85 Å) and 4 Mg at 3.06 Å [cuboctahedron]"}, "shortest_distances_of_other_pairs_Å": {"Mg–Mg": 3.86}, "lowest_mixture_of_other_formulas": [{"formula": "MgAg3", "space_group": "Cmcm", "share_of_atoms": 0.808, "formation_energy_eV_per_atom": -0.13, "structure_is_by_analogy": true}, {"formula": "Mg2Ga5", "space_group": "I4/mmm", "share_of_atoms": 0.168, "formation_energy_eV_per_atom": -0.137, "structure_is_from": "the Materials Project"}, {"formula": "Ag7Ga2", "space_group": "P-62m", "share_of_atoms": 0.024, "formation_energy_eV_per_atom": -0.014, "structure_is_by_analogy": true}], "energy_above_that_mixture_meV_per_atom": 10}, "notes_on_the_results": {"notes": ["DFT reaches this structure both by itself and after a learned potential has taken the relaxation's first steps. No distortion of lower symmetry was looked for, except any that an order of spins or orbitals brings, so the crystal may be unstable against one.", "The relaxed crystal is itself among the listed phases, one from Alexandria.", "No lower state came from starting with parallel spins."]}, "run_times": {"relaxation_and_ground_state": ["The learned potential PET-MAD, first guess at the structure, which DFT may not use (16 atoms): 15 s on 4 vCPUs (AMD EPYC).", "r²SCAN single point, 6 runs (16 atoms): from 14 s (150 k-points, spin-polarised, light settings) to 2.7 min (288 k-points) on 4 vCPUs, summing to 5.5 min.", "r²SCAN relaxation, 3 runs (16 atoms): from 23 s (48 k-points, 5 steps) to 79 s (288 k-points, 8 steps) on 4 vCPUs (Intel Xeon 6975P-C), summing to 2.8 min.", "r²SCAN single point with band energies (16 atoms, 180 k-points, bands at 156 k-points): 66 s on 4 vCPUs (Intel Xeon 6975P-C).", "Together these used 39 vCPU-minutes."]}}